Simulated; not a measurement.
{"formula": "AgIn5S8", "space_group": "F-43m", "property": "refractive index and optical absorption", "method": {"name": "r²SCAN by independent particles, moved to HSE06's gap, without excitons, local fields, phonons or spin–orbit coupling", "program": "dft", "known_error": "In our tests on 54 crystals with direct gaps over 1.2 eV, it missed the refractive index measured below the gap by 3% on average, while Abbe numbers were about a quarter too high, and absorption near the edge was often only half the measured."}, "notes": ["The onsets share the error of HSE06's gap. In our tests on 80 compounds of Cu or Ag, HSE06 missed the measured gap by 0.35 eV on average, and was usually too narrow.", "The remaining notes are on the crystal's structure and ground state.", "r²SCAN puts Cu's and Ag's filled d levels too high, so such a compound's gap is typically 0.6 to 1.1 eV too narrow, and can close."], "caution": "Some of these results are doubtful; see the notes after them.", "structure": {"cell": {"a": 10.882}, "sites": [["Ag", "4a", 0, 0, 0], ["In", "4c", 0.25, 0.25, 0.25], ["In", "16e", 0.6309, 0.6309, 0.6309], ["S", "16e", 0.3839, 0.3839, 0.3839], ["S", "16e", 0.8676, 0.8676, 0.8676]], "relaxed_in": "r²SCAN", "starting_structure": "a calculated one from the Materials Project"}, "values": {"refractive_index_at_long_wavelengths": 2.59, "electronic_permittivity": 6.7, "refractive_index_at_589_nm": 2.8, "abbe_number": null, "onset_of_direct_absorption_at_1_per_μm_eV": 2.27, "onset_above_band_gap_eV": 1.32, "onset_of_direct_absorption_at_10_per_μm_eV": 3.05, "direct_absorption_at_589_nm_per_μm": 0.82, "efficiency_of_an_ideal_solar_cell_0.5_μm_thick_by_direct_absorption_percent": 16.4}, "ground_state": {"method": "r²SCAN", "program": "dft", "energy_above_hull_meV_per_atom": 0, "magnetic_order": "none"}, "notes_on_the_results": {"notes": ["Every transition is moved up by 0.50 eV, which makes the least direct gap 1.01 eV, as in HSE06. The band gap in HSE06 is 0.95 eV, and without phonons nothing is absorbed between the two.", "The transition across r²SCAN's least direct gap, at Γ, is weak: its Kane energy 2|p|²/m is 0.74 eV, as a mean over polarisations. That is summed over the 3 transitions within about 0.03 eV of the lowest. The first transition at that point whose mean Kane energy is 1 eV or more lies 1.29 eV higher.", "Direct absorption that is under 1 per μm, but can still matter in a thick piece, begins at the least direct gap of 1.01 eV.", "Up to 8 eV, the mean ε₂, smoothed, has peaks of 10 at 5.3 eV, 9.5 at 6.3 eV, 9.8 at 6.9 eV and 8.3 at 7.5 eV.", "Light of 589 nm lies above the direct gap, so the index there is the real part of a complex one, which we haven't tested and which can change fast with the wavelength. The index rises by 0.2021 from 656 to 486 nm, for an Abbe number of 8.9, which doesn't count, since the crystal absorbs at or near those wavelengths.", "Sunlight (AM1.5G) offers 50.9 mA/cm² above the band gap of 0.95 eV, of which a film 500 nm thick on a mirror, with no reflection at its front, absorbs 27.5 by direct transitions. With only the radiative loss of a perfect absorber with that gap, a film's efficiency would be 16.4%.", "The remaining notes are on the crystal's structure and ground state.", "Learned potentials relaxed some other structures of this formula and put them higher, and DFT didn't calculate them, so one may still be lower."]}, "run_times": {"this_property": ["HSE06 single point with band energies (14 atoms, 4×4×4 k-mesh, bands at 1 k-point): 58 s on 16 vCPUs (AMD EPYC).", "HSE06 single point (14 atoms, 4×4×4 k-mesh): 41 s on 16 vCPUs (AMD EPYC).", "r²SCAN single point with independent-particle optics, 2 runs (14 atoms, 5×5×5 k-mesh): 13 s (1 k-point for the optics, 21 empty bands) and 2.1 min (60 empty bands) on 4 vCPUs (AMD EPYC).", "Together these used 36 vCPU-minutes."]}}